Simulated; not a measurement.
{"formula": "BaMgSe2", "space_group": "Cmcm", "property": "relaxed structure and formation energy", "method": {"name": "r²SCAN+rVV10", "program": "dft", "known_error": "On compounds with a large volume per atom in our tests, it missed measured formation enthalpies by 0.06 eV per atom and volumes by 1.7% on average. Its competing phases and elements may have used any of our builds. Put on one zero, their energies agreed within 0.13 meV per atom in nine of ten, but about one magnetic run in fifty ended in another state."}, "notes": ["A learned potential took the relaxation's first steps, and DFT finished it. No distortion of lower symmetry was looked for, except any that an order of spins or orbitals brings, so the crystal may be unstable against one.", "The hull is built from a list of measured and predicted phases of these elements, in the same method. Most of those were relaxed by a learned potential and then loosely by DFT, which in a few left the potential's cell as it was.", "A label such as Se1 counts that element's sites, in the structure's order.", "The formation energy is relative to bcc Ba, hcp Mg and trigonal Se.", "The gap in r²SCAN+rVV10 is typically 20 to 30% too narrow, by our tests."], "caution": "Some of these results are doubtful; see the notes after them.", "values": {"formation_energy_eV_per_atom": -1.912, "energy_above_hull_meV_per_atom": 28, "cohesive_energy_eV_per_atom": 4.27, "band_gap_eV": 2.32, "gap_is_direct": false, "least_direct_gap_eV": 2.48, "density_g_per_cm3": 4.52, "volume_Å3_per_atom": 29.36, "magnetic_order": "none", "dimensions_of_bonding": 3, "is_polar": false, "nearest_neighbours_Å": {"Mg–Se": 2.54, "Ba–Se": 3.3}, "neighbours": {"Ba": "8 Se (2 at 3.30, 4 at 3.33 and 2 at 3.96 Å) and 1 Mg at 3.87 Å", "Mg": "4 Se (2 at 2.54 and 2 at 2.56 Å) [MgSe₄ tetrahedron, angles 94 to 115°]", "Se1": "2 Mg at 2.54 Å (180° apart) and 4 Ba at 3.33 Å", "Se2": "2 Mg at 2.56 Å (115° apart) and 4 Ba (2 at 3.30 and 2 at 3.96 Å)"}, "lowest_mixture_of_other_formulas": [{"formula": "Ba2MgSe3", "space_group": "Pnma", "share_of_atoms": 0.75, "formation_energy_eV_per_atom": -2.096, "structure_is_by_analogy": true}, {"formula": "MgSe", "space_group": "Fm-3m", "share_of_atoms": 0.25, "formation_energy_eV_per_atom": -1.473, "structure_is_from": "the Materials Project"}], "energy_above_that_mixture_meV_per_atom": 28}, "structure": {"cell": {"a": 4.306, "b": 14.663, "c": 7.44}, "sites": [["Ba", "4c", 0, 0.3818, 0.25], ["Mg", "4c", 0, 0.1177, 0.25], ["Se", "4a", 0, 0, 0], ["Se", "4c", 0, 0.7117, 0.25]], "relaxed_in": "r²SCAN+rVV10", "before_relaxation": {"source": "a calculated one, made by putting other elements into a structure from the Materials Project or the Crystallography Open Database and relaxing it with the learned potential PET-OMat", "space_group": "Cmcm", "cell": {"a": 4.354, "b": 14.817, "c": 7.541}, "sites": [["Ba", "4c", 0, 0.3826, 0.25], ["Mg", "4c", 0, 0.1181, 0.25], ["Se", "4a", 0, 0, 0], ["Se", "4c", 0, 0.7119, 0.25]]}}, "notes_on_the_results": {"notes": ["In a separate calculation of its elastic constants at 0 K, a strain lowered the structure's energy, so it came out mechanically unstable. These values are for it undistorted.", "Through its 8 Se, Ba shares faces with 2 Ba, edges with 6 Ba and 7 Mg, and corners with 6 Ba and 2 Mg. Through its 4 Se, Mg shares edges with 7 Ba, and corners with 2 Ba and 4 Mg (Mg–Se–Mg 115 to 180°).", "Another structure of this formula, one from Alexandria in space group Pnma, lies 3 meV per atom below the crystal, which counts as a tie, and its volume is about 4% smaller.", "No moments survive from a start with parallel spins.", "The band gap is indirect, from Γ to the zone-boundary point k = (0, 1, 0). The least direct gap lies at the zone-boundary point k = (0, 1, 0). Here k is in the reciprocal axes of the conventional cell."]}, "run_times": {"relaxation_and_ground_state": ["The learned potential PET-MAD, first guess at the structure, which DFT may not use (8 atoms): 9 s on 4 vCPUs (AMD EPYC).", "r²SCAN+rVV10 single point, 2 runs (8 atoms): 11 s (48 k-points, spin-polarised) and 13 s (160 k-points) on 4 vCPUs.", "r²SCAN+rVV10 relaxation (8 atoms, 48 k-points, 5 steps): 10 s on 4 vCPUs (AMD EPYC 9R14).", "r²SCAN+rVV10 single point with band energies, 2 runs (8 atoms, 48 k-points): 7 s (bands at 8 k-points) and 8 s (bands at 71 k-points) on 4 vCPUs.", "Together these used 3.9 vCPU-minutes."]}}